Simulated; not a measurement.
{"formula": "Sm(IO3)3", "space_group": "P2_1/c", "property": "point defect", "of": {"defect": "Mg on Sm's site"}, "method": {"name": "HSE06 supercell at one k-point, with the atoms held where r²SCAN left them after a search in PBEsol, and corrected for its size", "program": "VASP 6.6.1, with our DFT code for the band gap and the permittivities, and pydefect 0.10.1 for the correction", "known_error": "Only two deep acceptors' levels were checked, which were 0.06 and 0.13 eV deeper than measured; it binds localised holes less deeply than our study in r²SCAN, by up to 2 eV in the widest gaps."}, "notes": ["Charges from +3 to −1 were calculated, in a supercell of 104 atoms whose images lie 11.2 Å apart. There, at one mean-value k-point, away from Γ, VASP relaxed 18 defect structures with PBEsol, and then, with r²SCAN, the best at each charge that the defect held. A relaxation stops, often at its first step in the second functional, once it is predicted to gain under 4 meV more in the first or 8 meV in the second, and that gain is counted. One that runs out of steps may have up to 50 meV left. The size correction (after Kumagai and Oba) uses a static permittivity of 7.9 to 9.7 by axis.", "This Mg has no valence electron left to give once the defect's charge is −1, so at +1 and +3 the further holes are on the host's atoms. Only the nearest neighbours are listed, so longer bonds may be left out.", "The remaining notes are on the crystal's structure and ground state.", "Sm is calculated as trivalent, with its 4f electrons held in the core, so their moment and levels are left out. Its PAW file is pslibrary's, regenerated with an added f projector that was set by agreement with VASP.", "Sm's empty 4f level may really lie below the conduction band, and narrow the gap.", "The gap in r²SCAN is usually too narrow, unless a real 4f level lies inside it.", "The ground state's values with spin–orbit coupling are our DFT code's without it, plus the changes that VASP finds in r²SCAN, since our DFT code can't add it with our PAW files that hold 4f electrons in the core."], "caution": "Some of these results are doubtful; see the notes after them.", "structure": {"cell": {"a": 7.205, "b": 8.596, "c": 13.499, "beta": 99.6}, "sites": [["Sm", "4e", 0.1736, 0.2433, 0.1444], ["I", "4e", 0.1692, 0.7061, 0.112], ["I", "4e", 0.2681, 0.0223, 0.8904], ["I", "4e", 0.3282, 0.544, 0.8578], ["O", "4e", 0.0224, 0.5232, 0.3873], ["O", "4e", 0.0283, 0.1691, 0.4864], ["O", "4e", 0.1478, 0.6919, 0.825], ["O", "4e", 0.1586, 0.5274, 0.1824], ["O", "4e", 0.233, 0.2086, 0.8256], ["O", "4e", 0.3207, 0.0792, 0.0205], ["O", "4e", 0.338, 0.0285, 0.2327], ["O", "4e", 0.3627, 0.6641, 0.0466], ["O", "4e", 0.4745, 0.1727, 0.6354]], "relaxed_in": "r²SCAN", "starting_structure": "a calculated one from the Materials Project"}, "values": {"host_band_gap_eV": 4.99, "stable_charges": [3, 1, -1], "transition_levels": [{"charges": "+3/+1", "above_valence_band_eV": 1.01, "below_conduction_band_eV": 3.98}, {"charges": "+1/-1", "above_valence_band_eV": 1.13, "below_conduction_band_eV": 3.86}]}, "ground_state": {"method": "r²SCAN", "program": "our DFT code", "energy_above_hull_meV_per_atom": 6, "magnetic_order_without_4f_moments": "none"}, "notes_on_the_results": {"notes": ["VASP then ran HSE06 on six of the defect's structures and on the perfect cell, with the atoms held. Those are the states that were stable in r²SCAN or might become so, and the hybrid hasn't tested any other charge. The valence-band top is the perfect cell's highest level, moved by r²SCAN's step from its k-point to the true top, and the gap of 5.0 eV is HSE06's by our DFT code. These values leave out spin–orbit coupling, which narrows the ground state's gap by 0.04 eV. The 4f electrons of Sm are held in the core, so any band edge, level or trapping that they would bring is left out.", "As the Fermi level rises through the gap, the defect's charge goes from +3 to +1, then −1. (+3/+1) lies 1.01 eV above the valence-band top and 3.98 eV below the conduction-band bottom. It takes more than one electron at once (negative U), and there the charge +2 lies 1.27 eV higher. (+1/−1) lies 1.13 eV above the valence-band top and 3.86 eV below the conduction-band bottom. It takes more than one electron at once (negative U), and there the charge 0 lies 0.23 eV higher.", "Counting from the valence-band top, the study from r²SCAN's energies, in the same gap, has (+3/0) unsettled at 0.93 eV; (0/−1) at 1.33 eV. That study's energy at a charge of 0 isn't plain r²SCAN's, whose self-interaction tends to spread a carrier. The trapped hole's energy is taken from its orbital, as calculated in the same structure without that carrier.", "At a charge of −1, it has 5 O at 2.03 to 2.11 Å, where Sm had 8 O at 2.31 to 2.55 Å (of which 3 O are now 2.98 to 3.39 Å away), and lies 0.7 Å off the site. At a charge of +1, it has 5 O at 2.01 to 2.08 Å, where Sm had 8 O at 2.31 to 2.55 Å (of which 3 O are now 3.13 to 3.65 Å away), and lies 0.8 Å off the site, and one O atom has moved 1.3 Å towards the defect's site. At a charge of +3, it has 6 O at 2.05 to 2.22 Å, where Sm had 8 O at 2.31 to 2.55 Å (of which 2 O are now 2.98 to 4.33 Å away), and lies 0.8 Å off the site, and 2 O atoms have moved 1.2 to 1.3 Å off their sites, and two O have formed a bond of 1.43 Å.", "At a charge of +3, HSE06 leaves a force of 1.1 eV/Å, net of any in the perfect cell, on an atom, so that state might gain up to some tenths of an eV by relaxing. With self-interaction taken out, the study in r²SCAN traps a hole 1.33 eV from the valence-band top, at a charge of 0. Methods can differ by half an eV or more on such a carrier, even on one structure.", "At a charge of +3 at least one starting structure didn't settle, or rearranged the whole cell, and is left out.", "In the study in r²SCAN, the last hole at a charge of +3 is bound hardly more deeply, if at all, than one that traps itself in the perfect crystal, which gains 0.79 eV with its self-interaction avoided. So it may belong or pass to the host, and that charge may not be stable. HSE06 often makes so wide a gap too narrow, by a few tenths of an eV or, in the widest, by over 2 eV, so levels may lie further from one edge or both than is given, and one just inside the true gap may be missed.", "The remaining notes are on the crystal's structure and ground state.", "The crystal lies 6 meV per atom above another structure of this formula, one built by analogy with a form of PrI₃O₉, in space group P2_1/c too but with its atoms arranged differently."]}, "run_times": {"this_property": ["Our DFT code, r²SCAN single point (52 atoms, 18 k-points): 10 s on 16 vCPUs (AMD EPYC).", "Our DFT code, HSE06 single point with band energies (52 atoms, 8 k-points, bands at 1 k-point): 6.9 min on 32 vCPUs (Intel Xeon).", "Our DFT code, r²SCAN single point with band energies (52 atoms, 24 k-points, bands at 4 k-points): 12 s on 16 vCPUs (AMD EPYC).", "Our DFT code, r²SCAN DFPT Γ-point phonons, permittivity and Born charges with their ground state (52 atoms, 18 k-points): 83 min on 16 vCPUs (AMD EPYC).", "pydefect, finite-size charge corrections, 33 runs: 1 to 3 s each on 4 vCPUs, summing to 60 s.", "Its runs, timed or not, include those on the perfect crystal, and the semilocal search for the defect's structures."]}}